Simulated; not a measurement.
{"formula": "ZnCoF5", "space_group": "P-1", "property": "altermagnetism and spin splitting", "method": {"name": "r²SCAN+U (U = 2.3 eV on Co)", "program": "dft", "known_error": "Its classing of a given order agreed with a second analysis for all 137 antiferromagnets in our tests, so it is as sure as the calculated order and structure."}, "notes": ["The remaining notes are on the crystal's structure and ground state.", "In our tests on five chlorides and bromides, the gap in r²SCAN with a U was up to 1.5 eV too narrow. We have tested no fluoride, whose gap may be several eV too narrow.", "r²SCAN+U can choose the wrong magnetic order, or give one to a crystal that really has none."], "values": {"is_altermagnet": false, "largest_spin_moment_within_a_sphere_μB": 3.11}, "structure": {"cell": {"a": 5.132, "b": 5.308, "c": 7.204, "alpha": 109.78, "beta": 96.46, "gamma": 107.99}, "sites": [["Zn", "2i", 0.4652, 0.2374, 0.7644], ["Co", "1a", 0, 0, 0], ["Co", "1g", 0, 0.5, 0.5], ["F", "2i", 0.1142, 0.8728, 0.7407], ["F", "2i", 0.1798, 0.3608, 0.6521], ["F", "2i", 0.2717, 0.9059, 0.1204], ["F", "2i", 0.292, 0.3539, 0.0372], ["F", "2i", 0.3482, 0.7125, 0.4508]], "relaxed_in": "r²SCAN+U (U = 2.3 eV on Co)", "starting_structure": "a calculated one from the Alexandria database"}, "ground_state": {"method": "r²SCAN+U", "program": "dft", "energy_above_hull_meV_per_atom": 33, "magnetic_order": "antiferromagnetic"}, "notes_on_the_results": {"notes": ["In the calculated order, spins are opposed in all of the Co1–Co2 pairs at 3.68 Å and in all of the Co1–Co1 pairs at 5.13 Å. An element's sites are numbered as they come in the structure. The real crystal's pattern can be another.", "It isn't an altermagnet, since a translation takes one spin's atoms to the other's, which makes the two spins' bands the same at every k-point. None of the orders that were searched is one."]}}